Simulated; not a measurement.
{"formula": "Mg15Co", "space_group": "P-6m2", "property": "magnetic moments under pressure", "method": {"name": "r²SCAN, from cells of slightly less and more volume with the shape and atoms relaxed, at 0 K", "program": "dft", "known_error": "In our tests of r²SCAN on three strongly magnetic metals, the net moment's fall with pressure was within 12% of the measured one in two of them, but three times too small in YFe₂, and in 29 crystals whose d ln m/d ln V was 1 or more, another meta-GGA found no magnetic order in half, and typically differed by a factor of two in the rest."}, "notes": ["The remaining notes are on the crystal's structure and ground state.", "r²SCAN puts the magnetic metals Cr, Fe and Co too low in energy beside many of their compounds, so one that has been made can seem unstable, most of all where that element is among its competing phases.", "r²SCAN can give a metal moments that are too large, or that the real one lacks, and can choose the wrong order."], "caution": "Some of these results are doubtful; see the notes after them.", "structure": {"cell": {"a": 6.28, "c": 10.074}, "sites": [["Mg", "1a", 0, 0, 0], ["Mg", "2h", "1/3", "2/3", 0.2467], ["Mg", "3j", 0.5018, 0.4982, 0], ["Mg", "3k", 0.4978, 0.5022, 0.5], ["Mg", "6n", 0.8377, 0.1623, 0.2618], ["Co", "1b", 0, 0, 0.5]], "relaxed_in": "r²SCAN", "starting_structure": "a calculated one from the Alexandria database"}, "values": {"log_moment_slope_with_log_volume": 0.3, "hydrostatic_bulk_modulus_GPa": 41.5}, "ground_state": {"method": "r²SCAN", "program": "dft", "energy_above_hull_meV_per_atom": 64, "magnetic_order": "ferromagnetic", "kind_of_order_is_decided_in_this_method": false}, "notes_on_the_results": {"notes": ["With 2% less and more volume (steps of 0.02 in ln V), and the shape and atoms relaxed, in the same magnetic order, the pressure changes by +0.86 and −0.80 GPa, which is a bulk modulus of 41.5 GPa. Each 1% of volume changes a by 0.33% and c by 0.34%.", "The integral of the spin density's size, which is 0.16 μB per atom, changes by −0.64% when squeezed and by +0.56% when stretched, so d ln m/d ln V is 0.30. The net moment changes by −0.030 and +0.029 μB per formula unit.", "Its elastic constants didn't settle whether the structure is mechanically stable, and these results are for it with its symmetry kept.", "The remaining notes are on the crystal's structure and ground state.", "A distortion to a lower symmetry strains the crystal by up to 0.5% and shifts atoms by up to 0.03 Å, which is averaged out in the structure that is given."]}, "run_times": {"this_property": ["r²SCAN relaxation in a fixed cell, 8 runs (32 atoms, 144 k-points, spin-polarised): from 77 s (1 step) to 4.4 min (3 steps) on 16 vCPUs, summing to 21 min."]}}